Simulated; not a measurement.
{"formula": "AgIn4Ga", "space_group": "I4/mcm", "property": "Bader charges", "method": {"name": "r²SCAN, with Bader's analysis of the density", "program": "our DFT code", "known_error": "In our tests on over 100 crystals, our DFT code's and VASP's mean charges of an element differed by 0.01 e in the median, and by about 0.3 e at most, in perchlorates, where our DFT code's match a calculation with all the electrons."}, "notes": ["A Bader charge is not an oxidation state: in a salt it's usually smaller, and in an alloy it also counts how the atoms share the space.", "Our own script averages the atoms' charges, and gives any maximum of the density on a bond between two like atoms of a non-metal or metalloid to those atoms.", "Electrons between the atoms, as in an electride, count as an atom's unless the density has a maximum there."], "structure": {"cell": {"a": 6.888, "c": 11.884}, "sites": [["Ag", "4c", 0, 0, 0], ["In", "16l", 0.1556, 0.6556, 0.1312], ["Ga", "4a", 0, 0, 0.25]], "relaxed_in": "r²SCAN", "starting_structure": "a calculated one from the Alexandria database"}, "values": {"mean_charges_e": {"Ag": -0.34, "In": 0.15, "Ga": -0.28}, "mean_basin_volumes_Å3": {"Ag": 22.1, "In": 24.8, "Ga": 19.7}}, "ground_state": {"method": "r²SCAN", "program": "our DFT code", "energy_above_hull_meV_per_atom": 59, "magnetic_order": "none"}, "run_times": {"this_property": ["Our DFT code, r²SCAN single point with Bader charges (12 atoms, 7×7×7 k-mesh): 47 s on 4 vCPUs (Intel Xeon)."]}}